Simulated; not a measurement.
{"formula": "FeRh6Ir5", "space_group": "Immm", "property": "orbital make-up of the electronic states", "method": {"name": "r²SCAN, with Löwdin's projections of the states", "program": "our DFT code", "known_error": "In our tests on 61 crystals, our DFT code and VASP agreed within 0.05 eV on a centre and 1 point on a share nine times in ten, but another choice of orbitals often changes a share by 10 to 60% of itself, and typically moves a centre by 0.1 eV, or by 0.3 for an early metal's d and 0.7 for a metal's p."}, "notes": ["Our DFT code projects the states on free atoms' orbitals, made orthogonal by Löwdin's method, and our own script averages over energy, so counts and shares are approximate.", "A shell's centre is the mean energy of the middle 80% of its filled states, over all its element's atoms, and its marks are the means around their 10% and 90% points. Its count includes its share of the bonds, so a formally empty shell has one too.", "Energies are from the Fermi level, and states are counted down to −12 eV. A shell may have gaps between its marks, so its centre is a mean and needn't be a level. Weight in a distant band can pull a mark far out, and the centre too.", "Densities of states are of both spins, and are converged to about 5%, except beside narrow peaks and in dips. Those at the Fermi level are averaged over about 0.1 eV, so beside a steep edge they take in its tail.", "The rest of the states lies in shells that aren't named, such as most elements' outer s, or in no orbital, as between the atoms. Most metals' empty p shells aren't projected on, so their neighbours' counts and shares take in part of that weight.", "These states are calculated without spin–orbit coupling, which would split Ir 5d.", "The remaining notes are on the crystal's structure and ground state.", "r²SCAN puts the magnetic metals Cr, Fe and Co too low in energy beside many of their compounds, so one that has been made can seem unstable, most of all where that element is among its competing phases.", "r²SCAN can give a metal moments that are too large, or that the real one lacks, and can choose the wrong order."], "structure": {"cell": {"a": 3.802, "b": 7.649, "c": 11.403}, "sites": [["Fe", "2a", 0, 0, 0], ["Rh", "4h", 0, 0.2504, 0.5], ["Rh", "8l", 0, 0.2485, 0.1655], ["Ir", "2d", 0.5, 0, 0.5], ["Ir", "4i", 0, 0, 0.3322], ["Ir", "4j", 0.5, 0, 0.1648]], "relaxed_in": "r²SCAN", "starting_structure": "a calculated one from the Alexandria database"}, "values": {"filled_shells": {"Fe 3d": {"electrons_per_atom": 6.4, "centre_eV": -3.66, "lower_mark_eV": -5.7, "upper_mark_eV": -1.1}, "Rh 4d": {"electrons_per_atom": 8.2, "centre_eV": -3.33, "lower_mark_eV": -6.1, "upper_mark_eV": -0.9}, "Ir 5d": {"electrons_per_atom": 7.8, "centre_eV": -3.66, "lower_mark_eV": -6.3, "upper_mark_eV": -0.8}}, "states_at_the_fermi_level_per_eV_per_atom": 0.99, "mean_states_per_eV_per_atom_in_ranges_from_the_fermi_level": {"−1.5 to 0 eV": 1.06, "−0.3 to 0 eV": 0.94, "0 to 0.3 eV": 1.12, "0 to 1.5 eV": 1.11}, "shares_at_the_fermi_level_percent": {"Rh 4d": 46, "Ir 5d": 44, "Fe 3d": 5, "the rest": 5}, "states_at_the_fermi_level_per_eV_per_atom_of_its_element": {"Fe 3d": 0.61, "Rh 4d": 0.92, "Ir 5d": 1.04}}, "ground_state": {"method": "r²SCAN", "program": "our DFT code", "energy_above_hull_meV_per_atom": 20, "magnetic_order": "antiferromagnetic"}, "notes_on_the_results": {"notes": ["Within 1.5 eV of the Fermi level the density of states, per eV and atom and averaged over about 0.1 eV, is highest (1.35) at the lower end of that range. Within 1.5 eV of the Fermi level it is lowest (0.51) at the upper end of that range."]}, "run_times": {"this_property": ["Our DFT code, r²SCAN single point with density of states (24 atoms, 135 k-points, 918-point k-mesh for the density of states, spin-polarised): 1.8 min on 16 vCPUs (AMD EPYC)."]}}